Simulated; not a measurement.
{"formula": "WRh5", "space_group": "Amm2", "property": "Bader charges", "method": {"name": "r²SCAN, with Bader's analysis of the density", "program": "our DFT code", "known_error": "In our tests on over 100 crystals, our DFT code's and VASP's mean charges of an element differed by 0.01 e in the median, and by about 0.3 e at most, in perchlorates, where our DFT code's match a calculation with all the electrons."}, "notes": ["Sites are numbered by element in the order of the structure's list, and are given only where an element's atoms differ by 0.05 e or more.", "A Bader charge is not an oxidation state: in a salt it's usually smaller, and in an alloy it also counts how the atoms share the space.", "Our own script averages the atoms' charges, and gives any maximum of the density on a bond between two like atoms of a non-metal or metalloid to those atoms.", "Electrons between the atoms, as in an electride, count as an atom's unless the density has a maximum there.", "The values leave out spin–orbit coupling."], "caution": "The crystal's structure or ground state is in some doubt; see the notes after the results.", "structure": {"cell": {"a": 4.351, "b": 2.733, "c": 14.134}, "sites": [["W", "2a", 0, 0, 0], ["Rh", "2a", 0, 0, 0.3327], ["Rh", "2a", 0, 0, 0.662], ["Rh", "2b", 0.5, 0, 0.1099], ["Rh", "2b", 0.5, 0, 0.4424], ["Rh", "2b", 0.5, 0, 0.7755]], "relaxed_in": "r²SCAN", "starting_structure": "a calculated one from the Alexandria database"}, "values": {"mean_charges_e": {"W": 0.97, "Rh": -0.19}, "charges_of_unlike_sites_e": {"Rh1": -0.21, "Rh2": -0.21, "Rh3": -0.16, "Rh4": -0.36, "Rh5": -0.04}, "mean_basin_volumes_Å3": {"W": 13.1, "Rh": 14.2}}, "ground_state": {"method": "r²SCAN", "program": "our DFT code", "energy_above_hull_meV_per_atom": 62, "magnetic_order": "none"}, "notes_on_the_results": {"notes": ["The remaining notes are on the crystal's structure and ground state.", "Another structure of this formula, one from Alexandria in space group Cmmm, lies 62 meV per atom below the crystal."]}, "run_times": {"this_property": ["Our DFT code, r²SCAN single point with Bader charges (6 atoms, 1,080 k-points): 65 s on 4 vCPUs (Intel Xeon)."]}}